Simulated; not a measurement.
{"formula": "Hf2Cu2Sn", "space_group": "Cmmm", "property": "Bader charges", "method": {"name": "r²SCAN, with Bader's analysis of the density", "program": "our DFT code", "known_error": "In our tests on over 100 crystals, our DFT code's and VASP's mean charges of an element differed by 0.01 e in the median, and by about 0.3 e at most, in perchlorates, where our DFT code's match a calculation with all the electrons."}, "notes": ["A Bader charge is not an oxidation state: in a salt it's usually smaller, and in an alloy it also counts how the atoms share the space.", "Our own script averages the atoms' charges, and gives any maximum of the density on a bond between two like atoms of a non-metal or metalloid to those atoms.", "Electrons between the atoms, as in an electride, count as an atom's unless the density has a maximum there.", "The values leave out spin–orbit coupling."], "structure": {"cell": {"a": 4.179, "b": 13.043, "c": 3.217}, "sites": [["Hf", "4i", 0, 0.1315, 0], ["Cu", "4j", 0, 0.2998, 0.5], ["Sn", "2c", 0.5, 0, 0.5]], "relaxed_in": "r²SCAN", "starting_structure": "a calculated one from the Alexandria database"}, "values": {"mean_charges_e": {"Hf": 1.37, "Cu": -0.95, "Sn": -0.84}, "mean_basin_volumes_Å3": {"Hf": 15.5, "Cu": 15.8, "Sn": 25.1}}, "ground_state": {"method": "r²SCAN", "program": "our DFT code", "energy_above_hull_meV_per_atom": 52, "magnetic_order": "none"}, "notes_on_the_results": {"notes": ["The remaining notes are on the crystal's structure and ground state.", "The crystal lies 52 meV per atom above another structure of this formula, one from Alexandria in space group P4/mbm."]}, "run_times": {"this_property": ["Our DFT code, r²SCAN single point with Bader charges (5 atoms, 960 k-points): 28 s on 4 vCPUs (AMD EPYC)."]}}